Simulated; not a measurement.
{"material": "amorphous Zr₀.₇Er₀.₃O₁.₈₅ on Si", "family": "amorphous insulators on silicon, germanium and other cubic channels", "design": {"channel": "Si", "host": "Zr", "guest": "Er", "share": 0.3, "nitrogen": 0}, "what": "one cell of amorphous Zr₀.₇Er₀.₃O₁.₈₅", "formula": "Er10Zr24O63", "method": "Quenched from the melt with the learned potential PET-MAD, which also gave the vibrations, and relaxed with its cell in r²SCAN (our DFT code). The gap with vibrations is from one snapshot, so its difference from the gap at rest is noisy. A gap is at Γ. It passes over one filled level for every 20 anions, and up to as many empty ones that are spread over fewer than ten atoms. The optical permittivity is from r²SCAN in VASP.", "check_against_measurements": {"summary": "This method failed its check, against internal photoemission from one group on 12 channels and photoemission from seven groups on silicon. Between channels, a change in the insulator's conduction edge over the channel's valence edge was 0.68 eV off (root mean square), where 0.5 was allowed and predicting no change gives 0.70. A change of insulator was 0.69 eV off for electrons, against 0.64, and 0.87 for holes, against 0.92. Without silica, both were about twice as far off as predicting no change. Against internal photoemission, the conduction edges of insulators other than silica lay 0.5 eV too low on silicon, on average, and 0.5 eV too high on germanium. Barriers for holes were 0.7 eV too high on average, and Al₂O₃'s and HfO₂'s on silicon 0.9 to 2.3 eV too high. Nine of the alloy channels weren't compared, SiGe among them. The channel's gap, which the barrier for electrons subtracts, is unchecked, as are the density, the permittivity and the bonds.", "properties": {}}, "known_limit": "Where our DFT code holds a lanthanide's 4f shell in the core, it uses pslibrary's PAW files with an added f projector. That projector was set by agreement with VASP, so a repeat in VASP isn't wholly independent.", "caveats": ["The learned potential treated Er as Y. DFT has Er with its 4f shell in the core, so the edges leave out any 4f levels.", "By our own rule, a cell is partly crystallised if its cations' strongest Bragg peak is over half a perfect crystal's. Glassy ones have 0.15 to 0.4 of it, and some lie between.", "The hybrid's gaps of these glasses can miss those of real films by about 2 eV either way. Silica's is 9.9 eV against a measured 8.9 (Afanas'ev and Stesmans, 2000)."], "quench_ps": 14.1, "partly_crystallised": false, "density_g_cm3": 6.172, "optical_permittivity_zz": 4.19, "gap_ev": {"r2scan": 4.413, "hse06": 5.482, "dielectric_dependent_pbe0": 6.139, "dielectric_dependent_pbe0_with_vibrations": 5.817}, "cations": {"Er": {"anions_around": 6.5, "median_bond_angstrom": 2.261}, "Zr": {"anions_around": 6.25, "median_bond_angstrom": 2.123}}, "largest_force_left_ev_angstrom": 0.045, "structure_from_learned_potential": {"lattice_angstrom": [[11.004, 0.0, 0.0], [0.0, 11.004, 0.0], [0.0, 0.0, 11.004]], "sites_fractional": [["Er", 0.0717, 0.238, 0.4266], ["O", 0.24, 0.3767, 0.3353], ["O", 0.8114, 0.7109, 0.4457], ["O", 0.7446, 0.5401, 0.6785], ["Zr", 0.9123, 0.0317, 0.2706], ["Zr", 0.4578, 0.8389, 0.1698], ["Zr", 0.3642, 0.3592, 0.1806], ["Zr", 0.5841, 0.1024, 0.235], ["O", 0.4677, 0.4442, 0.0556], ["O", 0.6039, 0.3523, 0.8195], ["O", 0.5862, 0.6962, 0.7688], ["Zr", 0.8694, 0.2109, 0.7266], ["O", 0.6667, 0.3849, 0.191], ["O", 0.5681, 0.6181, 0.525], ["O", 0.7194, 0.1554, 0.6327], ["Zr", 0.6686, 0.3328, 0.9889], ["Zr", 0.9238, 0.6939, 0.0942], ["O", 0.7431, 0.16, 0.8793], ["Er", 0.3388, 0.5845, 0.967], ["O", 0.7702, 0.4384, 0.4073], ["O", 0.7653, 0.1092, 0.1751], ["O", 0.9921, 0.5067, 0.1267], ["O", 0.0118, 0.4379, 0.3745], ["O", 0.006, 0.0963, 0.7261], ["Zr", 0.5887, 0.5636, 0.1595], ["Er", 0.5634, 0.1643, 0.7635], ["O", 0.6553, 0.8826, 0.6132], ["O", 0.4569, 0.2569, 0.3118], ["Zr", 0.1315, 0.531, 0.2667], ["Er", 0.9003, 0.4737, 0.5546], ["Er", 0.5404, 0.4912, 0.6848], ["O", 0.7681, 0.634, 0.1912], ["O", 0.1745, 0.8957, 0.4477], ["O", 0.9351, 0.2843, 0.5641], ["Er", 0.475, 0.8605, 0.7386], ["Er", 0.8667, 0.382, 0.2293], ["O", 0.2415, 0.4928, 0.1226], ["Zr", 0.3466, 0.3157, 0.4712], ["O", 0.4809, 0.4945, 0.3065], ["O", 0.9044, 0.5879, 0.9206], ["Zr", 0.7336, 0.6534, 0.87], ["O", 0.2181, 0.0406, 0.9485], ["O", 0.674, 0.1906, 0.3805], ["O", 0.3705, 0.5106, 0.7872], ["O", 0.2678, 0.1535, 0.4529], ["Zr", 0.7145, 0.7114, 0.5955], ["Zr", 0.1954, 0.8585, 0.9315], ["O", 0.0602, 0.7471, 0.978], ["O", 0.9815, 0.061, 0.4381], ["O", 0.8757, 0.8591, 0.193], ["O", 0.3313, 0.7716, 0.861], ["O", 0.9552, 0.0434, 0.0294], ["Zr", 0.6503, 0.0382, 0.5093], ["O", 0.7838, 0.7891, 0.9777], ["Zr", 0.3987, 0.1107, 0.9937], ["Zr", 0.4153, 0.6703, 0.4312], ["O", 0.2133, 0.3221, 0.6232], ["O", 0.1385, 0.5312, 0.8569], ["O", 0.3406, 0.5182, 0.5398], ["O", 0.0642, 0.5847, 0.6337], ["O", 0.6735, 0.5261, 0.9853], ["O", 0.9213, 0.3771, 0.7826], ["O", 0.5114, 0.014, 0.3879], ["O", 0.849, 0.3399, 0.0284], ["O", 0.1005, 0.8327, 0.7637], ["Zr", 0.0966, 0.1353, 0.0798], ["O", 0.2402, 0.0129, 0.653], ["Er", 0.1971, 0.1692, 0.7701], ["Er", 0.7655, 0.9954, 0.0078], ["O", 0.272, 0.8154, 0.1037], ["Zr", 0.3452, 0.9784, 0.4907], ["O", 0.3938, 0.8025, 0.561], ["Zr", 0.9963, 0.4162, 0.9437], ["O", 0.0504, 0.7034, 0.2362], ["O", 0.9987, 0.2126, 0.2325], ["O", 0.2468, 0.6472, 0.3467], ["Zr", 0.1799, 0.8305, 0.2753], ["O", 0.3633, 0.8429, 0.3292], ["O", 0.5167, 0.3378, 0.5469], ["Zr", 0.6122, 0.3642, 0.3837], ["O", 0.5498, 0.2007, 0.0649], ["O", 0.2791, 0.2185, 0.1048], ["O", 0.8538, 0.7397, 0.7302], ["O", 0.0945, 0.2608, 0.9385], ["O", 0.6298, 0.9171, 0.1671], ["O", 0.5585, 0.7195, 0.292], ["Er", 0.0611, 0.9468, 0.5997], ["O", 0.4833, 0.0444, 0.6175], ["O", 0.3779, 0.2076, 0.8382], ["Zr", 0.224, 0.4955, 0.6805], ["O", 0.4877, 0.6881, 0.0636], ["O", 0.5145, 0.0007, 0.8876], ["Zr", 0.7363, 0.7927, 0.2975], ["O", 0.7655, 0.9567, 0.3825], ["O", 0.4227, 0.0187, 0.1527], ["Zr", 0.0152, 0.6769, 0.7921], ["O", 0.1003, 0.9881, 0.2132]]}, "structure_after_r2scan": {"lattice_angstrom": [[11.113, 0.063, 0.085], [0.063, 10.964, -0.005], [0.085, -0.005, 10.755]], "sites_fractional": [["Er", 0.0745, 0.2376, 0.4256], ["O", 0.2387, 0.3759, 0.3372], ["O", 0.8048, 0.7112, 0.4373], ["O", 0.7405, 0.5346, 0.6828], ["Zr", 0.9119, 0.0352, 0.2689], ["Zr", 0.4609, 0.8425, 0.1642], ["Zr", 0.3653, 0.3626, 0.1787], ["Zr", 0.5811, 0.1088, 0.2356], ["O", 0.4666, 0.4544, 0.0554], ["O", 0.6043, 0.3471, 0.8215], ["O", 0.5835, 0.693, 0.7683], ["Zr", 0.8717, 0.2061, 0.7298], ["O", 0.669, 0.3875, 0.1959], ["O", 0.5676, 0.6007, 0.521], ["O", 0.7238, 0.1435, 0.6394], ["Zr", 0.6752, 0.3266, 0.9915], ["Zr", 0.9267, 0.6958, 0.0938], ["O", 0.7407, 0.1586, 0.8871], ["Er", 0.3417, 0.5949, 0.9717], ["O", 0.7717, 0.4337, 0.417], ["O", 0.7605, 0.1149, 0.1754], ["O", 0.9941, 0.506, 0.1301], ["O", 0.0106, 0.4356, 0.38], ["O", 0.011, 0.0953, 0.7299], ["Zr", 0.59, 0.5652, 0.1559], ["Er", 0.5639, 0.1627, 0.7657], ["O", 0.6521, 0.8746, 0.6103], ["O", 0.4565, 0.2614, 0.315], ["Zr", 0.1308, 0.5312, 0.2711], ["Er", 0.9018, 0.4647, 0.5653], ["Er", 0.5384, 0.4876, 0.6944], ["O", 0.7683, 0.6369, 0.1853], ["O", 0.1802, 0.8963, 0.4469], ["O", 0.935, 0.2761, 0.5635], ["Er", 0.4784, 0.8599, 0.7386], ["Er", 0.8679, 0.3865, 0.2343], ["O", 0.2431, 0.4982, 0.1231], ["Zr", 0.3464, 0.3138, 0.4747], ["O", 0.4783, 0.4981, 0.3059], ["O", 0.9036, 0.5894, 0.9222], ["Zr", 0.732, 0.6532, 0.8694], ["O", 0.2185, 0.042, 0.9471], ["O", 0.6658, 0.1931, 0.3874], ["O", 0.3681, 0.511, 0.7935], ["O", 0.2659, 0.1521, 0.4547], ["Zr", 0.7086, 0.7012, 0.5904], ["Zr", 0.1951, 0.8599, 0.9212], ["O", 0.0591, 0.7534, 0.9747], ["O", 0.987, 0.0602, 0.4363], ["O", 0.875, 0.8635, 0.1864], ["O", 0.3318, 0.7727, 0.8516], ["O", 0.9526, 0.0508, 0.0355], ["Zr", 0.6493, 0.0356, 0.5109], ["O", 0.7862, 0.7935, 0.9706], ["Zr", 0.3948, 0.1132, 0.9929], ["Zr", 0.4147, 0.6646, 0.4291], ["O", 0.2101, 0.3217, 0.6282], ["O", 0.1342, 0.535, 0.8589], ["O", 0.3385, 0.5149, 0.5396], ["O", 0.0613, 0.5777, 0.6316], ["O", 0.6771, 0.52, 0.9826], ["O", 0.9183, 0.3775, 0.7801], ["O", 0.5128, 0.0092, 0.3846], ["O", 0.8535, 0.3396, 0.0328], ["O", 0.0993, 0.8302, 0.7545], ["Zr", 0.0969, 0.138, 0.0805], ["O", 0.2426, 0.01, 0.6576], ["Er", 0.1988, 0.1696, 0.7695], ["Er", 0.7699, 0.9934, 0.0112], ["O", 0.2762, 0.8091, 0.0958], ["Zr", 0.3479, 0.9756, 0.4895], ["O", 0.3997, 0.8008, 0.5609], ["Zr", 0.9966, 0.418, 0.9437], ["O", 0.0505, 0.7056, 0.2385], ["O", 0.9969, 0.2169, 0.2357], ["O", 0.2455, 0.6482, 0.3495], ["Zr", 0.1827, 0.8293, 0.2715], ["O", 0.3644, 0.8404, 0.3254], ["O", 0.5128, 0.3352, 0.557], ["Zr", 0.6116, 0.3713, 0.3919], ["O", 0.5393, 0.2099, 0.0672], ["O", 0.2755, 0.2236, 0.1047], ["O", 0.851, 0.7326, 0.7215], ["O", 0.0952, 0.262, 0.9338], ["O", 0.6305, 0.9217, 0.1608], ["O", 0.5595, 0.7212, 0.2887], ["Er", 0.0683, 0.9517, 0.5983], ["O", 0.4848, 0.0431, 0.6192], ["O", 0.3773, 0.2071, 0.8321], ["Zr", 0.2232, 0.4958, 0.6846], ["O", 0.4972, 0.694, 0.0526], ["O", 0.5133, 0.0017, 0.8874], ["Zr", 0.7332, 0.7975, 0.2917], ["O", 0.7678, 0.96, 0.3811], ["O", 0.4199, 0.0216, 0.154], ["Zr", 0.0113, 0.6779, 0.7876], ["O", 0.1022, 0.9882, 0.2102]]}, "run_times": ["r²SCAN and HSE06 on the channel's crystal in our DFT code (8 atoms): 26 s on 16 vCPUs (Intel Xeon).", "melt, quench and vibrations of the glass with PET-MAD, 6 runs (97 atoms): 1,962 to 2,021 s each on 4 vCPUs (AMD EPYC).", "r²SCAN relaxation of the glass in our DFT code, 6 runs (97 atoms): 93 to 653 s each on 16 vCPUs (AMD EPYC, Intel Xeon).", "levels of the glass in our DFT code, once with HSE06 and twice with dielectric-dependent PBE0, 6 runs (97 atoms): 244 to 417 s each on 16 vCPUs (AMD EPYC, Intel Xeon).", "melt and quench of the insulator on the channel with PET-MAD, 10 runs (218 atoms): 455 to 1,350 s each on 16 vCPUs (AMD EPYC, Intel Xeon).", "r²SCAN relaxation of the stack in our DFT code, 10 runs (218 atoms): 136 to 282 s each on 16 vCPUs (AMD EPYC, Intel Xeon)."]}